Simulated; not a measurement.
{"formula": "SnSe2", "space_group": "P-3m1", "property": "relaxed structure and ground state", "method": {"name": "vdW-DF2", "program": "VASP 6.6.1", "in_general": "The crystal is relaxed with density functional theory in VASP, a plane-wave PAW code, using vdW-DF2, a nonlocal van der Waals functional, with spin. DFT starts from a learned potential's guess (PET-MAD or PET-OMat) where that lies near the starting structure, and from the starting structure too where the guess goes far. A few collinear magnetic orders are tried wherever a moment survives, and the relaxation keeps the starting symmetry unless such an order lowers it. All this is at 0 K, for perfectly ordered crystals, without zero-point energy, spin–orbit coupling or a Hubbard U. VASP gives the energies, forces and stresses, and our own optimiser moves the atoms and the cell, with the stress corrected for the finite cutoff."}, "structure": {"cell": {"a": 4.044, "c": 6.317}, "sites": [["Sn", "1a", 0, 0, 0], ["Se", "2d", "1/3", "2/3", 0.258]], "relaxed_in": "vdW-DF2", "starting_structure": "a measured one from the Crystallography Open Database", "before_relaxation": {"space_group": "P-3m1", "cell": {"a": 3.811, "c": 6.136}, "sites": [["Sn", "1a", 0, 0, 0], ["Se", "2d", "1/3", "2/3", 0.249]]}}, "values": {"volume_Å3_per_atom": 29.83, "density_g_per_cm3": 5.13, "formation_energy_eV_per_atom": -0.246, "band_gap_eV": 0.0, "magnetic_order": "none"}, "measured": ["Measured at an unlisted temperature: a = 3.811 Å and c = 6.136 Å (Liu and Chang, Journal of Alloys and Compounds, 1992; COD 1548807). The relaxed volume is 15.9% larger. In the measured cell, the relaxed fractional coordinates put every atom within 0.06 Å of its measured place."], "notes_on_the_results": {"notes": ["Relaxed SnSe₂: space group P-3m1, 3 atoms in the primitive cell, 29.83 Å³ per atom, 5.13 g/cm³", "Neighbours: Sn has 6 Se at 2.85 Å [SnSe₆ octahedron]. Se has 3 Sn at 2.85 Å.", "The strongest bonds, judged by their lengths, form layers, and the shortest contact between those is Se–Se at 3.85 Å.", "DFT ends in this structure both from the starting structure and from a learned potential's guess.", "Formation energy: −0.246 eV per atom, from grey Sn (space group Fd-3m) and trigonal Se (space group P3_121).", "Magnetism: no moments survive from a start with parallel spins.", "Band gap (vdW-DF2): none, or under 0.05 eV, as the valence and conduction bands touch or nearly do. They are at most 0.03 eV apart, and the search goes no further. The density of states at the Fermi level, averaged over about 0.1 eV, is under 0.02 per eV per atom."]}, "run_times": {"this_calculation": ["VASP, vdW-DF2 single point, 2 runs (3 atoms, 75 k-points, spin-polarised, light settings): 18 to 20 s each on 16 vCPUs (Intel Xeon).", "The learned potential PET-OMat, finite-difference Hessian to precondition DFT's relaxation, 4 runs (3 atoms): 7 to 8 s each on 4 vCPUs (Intel Xeon), summing to 31 s.", "VASP, vdW-DF2 relaxation, 4 runs (3 atoms): from 48 s (288 k-points, 3 steps) to 2.7 min (1,521 k-points, 3 steps) on 16 vCPUs, summing to 6.0 min.", "VASP, vdW-DF2 single point with band energies (3 atoms, 700 k-points, bands at 763 k-points): 95 s on 16 vCPUs (AMD EPYC).", "Together these used 2.2 vCPU-hours."]}}